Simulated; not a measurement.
{"formula": "C13H19BO3", "space_group": "P-1", "property": "refractive index and optical absorption", "method": {"name": "r²SCAN+rVV10 by independent particles, moved to HSE06's gap, without excitons, local fields, phonons or spin–orbit coupling", "program": "dft", "known_error": "In our tests on three crystals of molecules or rare-gas atoms the refractive index was 6 to 9% too high, partly because their relaxed cells are denser than the measured ones."}, "notes": ["Local fields, which are strong in a molecule or a molecular ion, would lower the index most along its bonds, and can halve the birefringence, though they hardly changed a carbonate's.", "The onsets rest on HSE06's gap, which is too narrow in such crystals, and leave out excitons, which lower a real edge and so take back much of that error, or reverse it. In our two tests, that gap lay 0.3 and 0.4 eV above the measured edge of absorption.", "Coordinates of k are in the reciprocal axes of the conventional cell.", "The remaining notes are on the crystal's structure and ground state.", "In a crystal of molecules, the gap in r²SCAN+rVV10 was typically 35 to 45% narrower than by G₀W₀ in our tests."], "values": {"refractive_index_at_long_wavelengths": 1.68, "electronic_permittivity": 2.81, "refractive_index_at_589_nm": 1.71, "refractive_index_at_589_nm_by_polarisation": {"at 41° from c": 1.55, "at 52° from c": 1.76, "at 35° from b": 1.8}, "birefringence_at_long_wavelengths": 0.225, "birefringence_at_589_nm": 0.254, "abbe_number": 30, "onset_of_direct_absorption_at_1_per_μm_eV": 5.05, "onset_above_band_gap_eV": 0.04, "onset_of_direct_absorption_at_10_per_μm_eV": 5.07, "direct_absorption_at_589_nm_per_μm": 0, "efficiency_of_an_ideal_solar_cell_0.5_μm_thick_by_direct_absorption_percent": 0.0}, "structure": {"cell": {"a": 5.143, "b": 10.024, "c": 11.97, "alpha": 99.18, "beta": 95.3, "gamma": 96.73}, "sites": [["C", "2i", 0.0197, 0.2674, 0.0952], ["C", "2i", 0.0468, 0.4016, 0.1538], ["C", "2i", 0.075, 0.6315, 0.3754], ["C", "2i", 0.0822, 0.1801, 0.4899], ["C", "2i", 0.1404, 0.7755, 0.4436], ["C", "2i", 0.1857, 0.1752, 0.1235], ["C", "2i", 0.206, 0.7584, 0.9973], ["C", "2i", 0.251, 0.4473, 0.2426], ["C", "2i", 0.2949, 0.5922, 0.3041], ["C", "2i", 0.2691, 0.0809, 0.8011], ["C", "2i", 0.3847, 0.2194, 0.2134], ["C", "2i", 0.4166, 0.3544, 0.2708], ["C", "2i", 0.4352, 0.8758, 0.7481], ["H", "2i", 0.0243, 0.0811, 0.4349], ["H", "2i", 0.1426, 0.2539, 0.4359], ["H", "2i", 0.1886, 0.8471, 0.3856], ["H", "2i", 0.1081, 0.377, 0.6808], ["H", "2i", 0.0423, 0.5592, 0.4341], ["H", "2i", 0.0667, 0.0329, 0.7701], ["H", "2i", 0.1431, 0.7837, 0.0821], ["H", "2i", 0.1653, 0.0716, 0.0773], ["H", "2i", 0.3146, 0.6605, 0.2415], ["H", "2i", 0.255, 0.1718, 0.5474], ["H", "2i", 0.3195, 0.7807, 0.5022], ["H", "2i", 0.2367, 0.8203, 0.7196], ["H", "2i", 0.2653, 0.16, 0.8743], ["H", "2i", 0.3574, 0.8394, 0.9857], ["H", "2i", 0.3527, 0.1278, 0.7331], ["H", "2i", 0.3993, 0.3918, 0.929], ["H", "2i", 0.4819, 0.6097, 0.3592], ["H", "2i", 0.4216, 0.6121, 0.6615], ["H", "2i", 0.4929, 0.0841, 0.3259], ["B", "2i", 0.1778, 0.5336, 0.9038], ["O", "2i", 0.2424, 0.4064, 0.8814], ["O", "2i", 0.3167, 0.6322, 0.9911], ["O", "2i", 0.4253, 0.9854, 0.8369]], "relaxed_in": "r²SCAN+rVV10", "starting_structure": "a measured one from the Crystallography Open Database"}, "ground_state": {"method": "r²SCAN+rVV10", "program": "dft", "energy_above_hull_meV_per_atom": 148, "magnetic_order": "none"}, "notes_on_the_results": {"notes": ["Every transition is moved up by 0.80 eV, which makes the least direct gap 5.05 eV, as in HSE06. The band gap in HSE06 is 5.01 eV, and without phonons nothing is absorbed between the two.", "The transition across r²SCAN+rVV10's least direct gap, at a point near k = (−0.38, 0.28, 0.24), is weak: its Kane energy 2|p|²/m is 0.53 eV, as a mean over polarisations. The first transition at that point whose mean Kane energy is 1 eV or more lies 0.24 eV higher. But absorption is strong just above that gap, so the transition across the least direct gap doesn't describe the edge.", "Some polarisation reaches 1 per μm at 5.05 eV, and at 5.18 eV all of them do, a spread of 0.13 eV. The first polarisation lies at 28° from b and the last at 38° from c, 89° apart.", "Up to 12 eV, the mean ε₂, smoothed by 0.1 eV, has peaks of 4.3 at 5.3 eV and 3.3 at 5.9 eV.", "The remaining notes are on the crystal's structure and ground state.", "Its volume ends 7% smaller than in the measured structure from which it began. The calculation leaves out thermal and zero-point expansion."]}, "run_times": {"this_property": ["HSE06 single point with band energies (72 atoms, 12 k-points, bands at 6 k-points): 17 s on 32 vCPUs (AMD EPYC).", "r²SCAN+rVV10 single point with independent-particle optics (72 atoms, 30 k-points, 249 bands, k·p interpolation between the k-points): 84 s on 16 vCPUs (Intel Xeon).", "r²SCAN+rVV10 single point with independent-particle optics (72 atoms, 30 k-points, 1 k-point for the optics, 103 empty bands): 83 s on 16 vCPUs (Intel Xeon).", "Together these used 54 vCPU-minutes."]}}